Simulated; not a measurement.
{"formula": "Ca2ZnAsN", "space_group": "P2_1/m", "property": "dielectric response", "method": {"name": "r²SCAN perturbation theory, at 0 K", "program": "dft", "known_error": "In our tests against measurements, in r²SCAN, electronic permittivities of main-group and closed-shell compounds were typically 4% too high (65 crystals), and static ones under 20 were 4% off (85, mostly measured at room temperature)."}, "notes": ["In our tests on crystals that have gaps under 1.5 eV and no Pb or Bi, the electronic permittivity was up to 40% off.", "The indices and the reflectance, at normal incidence, hold well below the gap and above the vibrations, and the polarisability is by Clausius and Mossotti's relation. A single permittivity is a mean over directions, and the single index and the reflectance follow from the mean electronic permittivity. The principal indices are listed lowest first, and the birefringence is their spread.", "Tensors have x along a and y in the plane of a and b, and a Born tensor is that of the atom at its site's listed position, with a row for each direction of the field. An element's sites are numbered in the structure's order.", "The listed frequencies are harmonic, at Γ and transverse, with each degenerate set given once. Stability away from Γ wasn't calculated."], "caution": "Some of these results are doubtful; see the notes after them.", "structure": {"cell": {"a": 6.676, "b": 3.842, "c": 7.996, "beta": 107.52}, "sites": [["Ca", "2e", 0.1767, 0.25, 0.3725], ["Ca", "2e", 0.191, 0.25, 0.9661], ["Zn", "2e", 0.5339, 0.25, 0.7497], ["As", "2e", 0.6931, 0.25, 0.3034], ["N", "2e", 0.8327, 0.25, 0.8286]], "relaxed_in": "r²SCAN", "starting_structure": "a calculated one from the Alexandria database"}, "values": {"static_permittivity": 16.7, "electronic_permittivity": 7.75, "ionic_permittivity": 8.94, "refractive_index": 2.78, "principal_refractive_indices": [2.589, 2.764, 2.983], "birefringence": 0.394, "reflectance_below_the_gap": 0.222, "electronic_polarisability_Å3_per_formula_unit": 16.2, "static_permittivity_tensor": [[15.1, 0, 0], [0, 19.4, 0], [0, 0, 15.6]], "electronic_permittivity_tensor": [[7.53, 0, 0.3], [0, 8.9, 0], [0.3, 0, 6.82]], "born_charges_e": [{"site": "Ca1", "mean": 2.36, "tensor": [[2.42, 0, 0.05], [0, 2.3, 0], [-0.06, 0, 2.36]]}, {"site": "Ca2", "mean": 2.42, "tensor": [[2.51, 0, 0.15], [0, 2.21, 0], [0.17, 0, 2.54]]}, {"site": "Zn", "mean": 1.38, "tensor": [[1.56, 0, 0.42], [0, 2.15, 0], [0.4, 0, 0.44]]}, {"site": "As", "mean": -2.75, "tensor": [[-2.55, 0, -0.1], [0, -3.43, 0], [-0.08, 0, -2.27]]}, {"site": "N", "mean": -3.41, "tensor": [[-3.94, 0, -0.53], [0, -3.22, 0], [-0.44, 0, -3.07]]}], "infrared_active_frequencies_cm-1": [118, 142, 150, 152, 165, 178, 227, 253, 279, 286, 338, 606], "permittivity_that_each_adds": [0.72, 0.52, 0.11, 1.1, 1.59, 0.23, 1.17, 0.1, 1.69, 0.15, 0.95, 0.61], "other_optical_frequencies_cm-1": [72, 89, 98, 124, 140, 175, 177, 181, 204, 233, 240, 285, 289, 339, 631], "highest_polar_longitudinal_frequency_cm-1": 679}, "ground_state": {"method": "r²SCAN", "program": "dft", "energy_above_hull_meV_per_atom": 0, "magnetic_order": "none"}, "notes_on_the_results": {"notes": ["The k-mesh may be coarse for the vibrations. It wasn't refined further, since a small error in their forces would change the static permittivity by under 4%.", "The least direct gap is only 1.40 eV in r²SCAN, whose gaps are usually too narrow, so the electronic permittivity and the figures that grow with it may be too large. In our tests r²SCAN's ε∞ was 7% above measurement in GaAs, but 29% in Cu₂O, whose band edge has d states.", "Of the 8.94 that the ions add to the mean permittivity, 1.69 comes from the vibration at 279 cm⁻¹ (kinetic energy 89% N), 1.59 from that at 165 cm⁻¹ (61% Ca and 35% As) and 1.17 from that at 227 cm⁻¹ (51% Zn and 47% As). The lowest vibration that adds 0.1 or more is at 118 cm⁻¹ (51% As and 41% Zn), and adds 0.72. The polar vibrations' mean frequency, weighted by what each adds and taken over inverse squares, is 188 cm⁻¹.", "The lowest optical vibration's kinetic energy is 59% Zn, 23% Ca and 15% As, and the highest one's 92% N.", "The structure's symmetry forbids piezoelectricity.", "The remaining notes are on the crystal's structure and ground state.", "At its size, the gap in r²SCAN is typically 20 to 40% too narrow, by our tests, and can be under half the real one."]}, "run_times": {"this_property": ["r²SCAN DFPT Γ-point phonons, permittivity and Born charges with their ground state (10 atoms, 120 k-points, 504-point k-mesh for the density and further k-points of its own for the field's response): 3.5 min on 16 vCPUs (AMD EPYC)."]}}